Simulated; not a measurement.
{"formula": "Ti5Si3O", "space_group": "P6_3/mcm", "property": "phonon-limited electrical resistivity", "method": {"name": "Harmonic phonons and their coupling to the electrons by linear response in r²SCAN, without spin–orbit coupling, and then the Boltzmann equation, whose result our own script scales to the converged plasma energy", "program": "dft", "known_error": "In our tests it gave 0.35 to 1.6 times the measured resistivities of 37 compounds, and typically 0.85 times."}, "notes": ["The mesh of phonons stands for a supercell 15 Å wide. The electrons' smearing of 0.4 eV, with which the phonons were calculated, can hide a weak charge-density wave. For the sums over the Fermi surface, the phonons and their coupling were interpolated onto a much denser mesh.", "The resistivity that is given without an axis is the inverse of the conductivity's mean over directions, the mean free path is a mean too, and the plasma energy a root mean square.", "In our tests on 20 superconductors, λ in r²SCAN was typically 1.5 times the value inferred from experiment."], "caution": "Some of these results are doubtful; see the notes after them.", "values": {"resistivity_300K_microohm_cm": 50, "resistivity_by_axis_300K_microohm_cm": {"a": 79, "c": 29}, "resistivity_rise_300K_percent_per_K": 0.41, "resistivity_77K_microohm_cm": 4.3, "resistivity_of_8nm_wire_along_best_of_three_axes_300K_microohm_cm": 35, "current_weighted_mean_free_path_300K_nm": 4.9, "drude_lifetime_300K_fs": 14, "electronic_thermal_conductivity_by_wiedemann_franz_300K_W_per_m_K": 15, "plasma_energy_eV": 2.6, "plasma_energy_by_axis_eV": {"a": 2.2, "c": 3.4}, "root_mean_square_fermi_speed_1e6_m_per_s": 0.28, "states_of_both_spins_at_fermi_level_per_eV_per_atom": 0.45, "electron_phonon_coupling_lambda": 0.28, "transport_electron_phonon_coupling": 0.29, "phonon_energy_below_which_half_of_the_transport_coupling_lies_meV": 27, "phonon_energy_below_which_half_of_the_resistivity_at_77K_lies_meV": 22}, "structure": {"cell": {"a": 7.408, "c": 5.119}, "sites": [["Ti", "4d", "1/3", "2/3", 0], ["Ti", "6g", 0.2373, 0, 0.25], ["Si", "6g", 0.5923, 0, 0.25], ["O", "2b", 0, 0, 0]], "relaxed_in": "r²SCAN", "starting_structure": "a guess, made by putting other elements into another crystal's structure, and relaxing or resizing it with learned potentials"}, "ground_state": {"method": "r²SCAN", "program": "dft", "energy_above_hull_meV_per_atom": 0, "magnetic_order": "none"}, "notes_on_the_results": {"notes": ["The density of states is averaged over much less than 0.1 eV, and a mean over that range differs from it.", "In μΩ cm, the resistivity is 1207 times the transport coupling, λ_tr, over the square of the plasma energy in eV, times 0.88 for how fully 300 K excites the phonons, and times 1.11 for the rest: the current favours the states that scatter least, and the bands change within kT of the Fermi level. The rise with temperature and the value at 77 K are by Ziman's formula, which at 77 K lay 10 to 80% above the full Boltzmann equation in our tests.", "The wire is a square one along c, the best of three directions at right angles, whose walls scatter every electron diffusely. Wires in other directions may differ: in our two tests on cubic metals, they gave up to 7% more in NiAl, and about twice as much in ReO₃.", "The mean free path isn't scaled to the converged plasma energy, and its convergence with the mesh for the Fermi surface wasn't checked. With an eighth of the points on the mesh for the Fermi surface, the resistivity comes out within 1%, and the wire's differs by 1%. The density of states on the mesh for the Fermi surface is 6% below the converged one, so λ is probably about as much too low. The figure that is given for the states at the Fermi level is the converged one, and not the mesh's. The phonons' own mesh wasn't refined. At q = (0, 0, 0.5) and q = (0.5, 0, 0.5) in the reciprocal axes of the cell that is given, where a distortion would double the primitive cell, the phonons are merely interpolated, so an instability there could be missed."]}, "run_times": {"this_property": ["r²SCAN single point, 2 runs (18 atoms): 9 s (45 k-points) and 26 s (490 k-points) on 4 vCPUs (AMD EPYC).", "r²SCAN relaxation (18 atoms, 200 k-points, 2 steps): 9 s on 16 vCPUs (AMD EPYC).", "r²SCAN DFPT electron–phonon coupling with its ground state, Boltzmann resistivity and Eliashberg equations (18 atoms, 96 k-points, 12-point q-mesh, 2,592-point fine k- and q-mesh): 2.6 h on 60 vCPUs (AMD EPYC).", "Together these used 158 vCPU-hours."]}}